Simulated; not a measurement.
{"formula": "Cs3YbBr6", "space_group": "P4_2/m", "property": "Bader charges", "method": {"name": "r²SCAN+rVV10, with Bader's analysis of the density", "program": "our DFT code", "known_error": "In our tests on over 100 crystals, our DFT code's and VASP's mean charges of an element differed by 0.01 e in the median, and by about 0.3 e at most, in perchlorates, where our DFT code's match a calculation with all the electrons."}, "notes": ["A Bader charge is not an oxidation state: in a salt it's usually smaller, and in an alloy it also counts how the atoms share the space.", "Our own script averages the atoms' charges, and gives any maximum of the density on a bond between two like atoms of a non-metal or metalloid to those atoms.", "The values leave out spin–orbit coupling.", "The remaining notes are on the crystal's structure and ground state.", "r²SCAN binds trivalent Yb too weakly, by about 0.6 eV for each Yb atom beyond its usual error, and divalent YbCl₂ by 0.4, in our tests against measurement. It also puts Yb's filled 4f levels too high, which narrows the gap of a compound of divalent Yb or closes it.", "Beside the open 4f shell of trivalent Ce, Eu or Yb, the gap in r²SCAN+rVV10 usually opens at the 4f levels, and was 4 to 8 times too narrow in our tests on five oxides.", "With spin–orbit coupling a gap in r²SCAN+rVV10 is usually too narrow, so it needn't be nearer the real one than the gap without.", "r²SCAN+rVV10 can choose the wrong magnetic order, or give one to a crystal that really has none."], "caution": "The crystal's structure or ground state is in some doubt; see the notes after the results.", "structure": {"cell": {"a": 9.707, "c": 7.9}, "sites": [["Cs", "2a", 0, 0, 0], ["Cs", "4j", 0.4084, 0.2367, 0], ["Yb", "2c", 0, 0.5, 0], ["Br", "4j", 0.2714, 0.581, 0], ["Br", "8k", 0.0653, 0.307, 0.2452]], "relaxed_in": "r²SCAN+rVV10", "starting_structure": "a guess, made by putting other elements into another crystal's structure, and relaxing or resizing it with learned potentials"}, "values": {"mean_charges_e": {"Cs": 0.85, "Yb": 1.94, "Br": -0.75}, "mean_basin_volumes_Å3": {"Cs": 37.7, "Yb": 14.6, "Br": 40.1}}, "ground_state": {"method": "r²SCAN+rVV10", "program": "our DFT code", "energy_above_hull_meV_per_atom": 0, "magnetic_order": "antiferromagnetic"}, "notes_on_the_results": {"notes": ["The remaining notes are on the crystal's structure and ground state.", "In its magnetic order, a distortion strains the crystal by up to 0.2% and shifts atoms by up to 0.04 Å, which is averaged out in the structure that is given.", "The ground state's band edges weren't searched for again with spin–orbit coupling, so its gap with that may be too wide."]}, "run_times": {"this_property": ["Our DFT code, r²SCAN+rVV10 single point with Bader charges (40 atoms, 32 k-points, spin-polarised): 9.5 min on 16 vCPUs (Intel Xeon)."]}}